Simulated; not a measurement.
{"formula": "ScCuSi", "space_group": "P-62m", "property": "band gap", "method": {"name": "HSE06, without phonons or spin–orbit coupling", "program": "dft", "known_error": "In our tests HSE06 closed several narrow gaps, of up to 0.3 eV, and an optical one of 0.75 eV. A zero can also be false where the real crystal has a lower symmetry."}, "structure": {"cell": {"a": 6.381, "c": 3.935}, "sites": [["Sc", "3f", 0.431, 0, 0], ["Cu", "3g", 0.758, 0, 0.5], ["Si", "1a", 0, 0, 0], ["Si", "2d", "1/3", "2/3", 0.5]], "relaxed_in": "r²SCAN", "starting_structure": "a calculated one from the Materials Project"}, "values": {"band_gap_eV": 0.0}, "ground_state": {"method": "r²SCAN", "program": "dft", "energy_above_hull_meV_per_atom": 0, "band_gap_eV": 0.0, "magnetic_order": "none"}, "run_times": {"this_property": ["HSE06 single point with band energies (9 atoms, 175 k-points, bands at 5 k-points): 63 s on 16 vCPUs (AMD EPYC)."]}}